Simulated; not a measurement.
{"formula": "Tl2PaPuSe4", "space_group": "P2/m", "property": "orbital make-up of the electronic states", "method": {"name": "r²SCAN+rVV10, with Löwdin's projections of the states", "program": "our DFT code", "known_error": "In our tests on 61 crystals, our DFT code and VASP agreed within 0.05 eV on a centre and 1 point on a share nine times in ten, but another choice of orbitals often changes a share by 10 to 60% of itself, and typically moves a centre by 0.1 eV, or by 0.3 for an early metal's d and 0.7 for a metal's p."}, "notes": ["Our DFT code projects the states on free atoms' orbitals, made orthogonal by Löwdin's method, and our own script averages over energy, so counts and shares are approximate.", "A shell's centre is the mean energy of the middle 80% of its filled states, over all its element's atoms, and its marks are the means around their 10% and 90% points. Its count includes its share of the bonds, so a formally empty shell has one too.", "In reality the 5f states of Pa and Pu are much changed by spin–orbit coupling and by correlation, which are left out, so their figures are only a rough guide.", "Densities of states are of both spins, and are converged to about 5%, except beside narrow peaks and in dips. Those at the Fermi level are averaged over about 0.1 eV, so beside a steep edge they take in its tail.", "The rest of the states lies in shells that aren't named, such as most elements' outer s, or in no orbital, as between the atoms. Most metals' empty p shells aren't projected on, so their neighbours' counts and shares take in part of that weight.", "The d shells of Pa and Pu are wide enough to take in part of the neighbours' states, so their weight in the filled states and at the Fermi level can be too high.", "These states are calculated without spin–orbit coupling, which would split Se 4p and Tl 6p.", "The remaining notes are on the crystal's structure and ground state.", "Few compounds of Pa have been made, so a missing competing phase is likelier than usual.", "A partly filled 5f shell has several states in r²SCAN, and a calculation can end in one that is up to 0.1 eV per atom above the lowest, with another gap and another ranking of the magnetic orders.", "The ground state's moments on protactinium and plutonium are the spins alone, without the orbital moments that spin–orbit coupling brings. The real moments on protactinium and plutonium, and their order, may be quite different, or they may vanish.", "r²SCAN puts the filled 5f levels of protactinium and plutonium too high and the empty ones too low, which can close a gap.", "r²SCAN+rVV10 can give a metal moments that are too large, or that the real one lacks, and can choose the wrong order."], "caution": "The crystal's structure or ground state is in some doubt; see the notes after the results.", "structure": {"cell": {"a": 7.272, "b": 4.184, "c": 8.139, "beta": 107.18}, "sites": [["Tl", "1a", 0, 0, 0], ["Tl", "1e", 0.5, 0.5, 0], ["Pa", "1f", 0, 0.5, 0.5], ["Pu", "1g", 0.5, 0, 0.5], ["Se", "2m", 0.2302, 0, 0.7101], ["Se", "2n", 0.2552, 0.5, 0.2886]], "relaxed_in": "r²SCAN+rVV10", "starting_structure": "a calculated one from the Alexandria database"}, "values": {"filled_shells": {"Tl 6s": {"electrons_per_atom": 1.9, "centre_eV": -5.85, "lower_mark_eV": -7.3, "upper_mark_eV": -2.6}, "Tl 6p": {"electrons_per_atom": 0.9, "centre_eV": null, "lower_mark_eV": null, "upper_mark_eV": -2.5}, "Pa 6d": {"electrons_per_atom": 2.4, "centre_eV": null, "lower_mark_eV": null, "upper_mark_eV": -1.8}, "Pa 5f": {"electrons_per_atom": 1.9, "centre_eV": -1.02, "lower_mark_eV": -3.5, "upper_mark_eV": -0.2}, "Pu 6d": {"electrons_per_atom": 1.9, "centre_eV": null, "lower_mark_eV": null, "upper_mark_eV": -2.1}, "Pu 5f": {"electrons_per_atom": 5.5, "centre_eV": -0.94, "lower_mark_eV": -2.1, "upper_mark_eV": -0.3}, "Se 4p": {"electrons_per_atom": 4.4, "centre_eV": -3.67, "lower_mark_eV": -5.3, "upper_mark_eV": -2.6}}, "states_at_the_fermi_level_per_eV_per_atom": 0.34, "mean_states_per_eV_per_atom_in_ranges_from_the_fermi_level": {"−1.5 to 0 eV": 0.55, "−0.3 to 0 eV": 0.81, "0 to 0.3 eV": 0.45, "0 to 1.5 eV": 1.2}, "shares_at_the_fermi_level_percent": {"Pu 5f": 41, "Pa 5f": 35, "Pa 6d": 12, "Pu 6d": 5, "Se 4p": 4, "Tl 6p": 2, "the rest": 2}, "states_at_the_fermi_level_per_eV_per_atom_of_its_element": {"Tl 6s": 0.001, "Tl 6p": 0.024, "Pa 6d": 0.32, "Pa 5f": 0.93, "Pu 6d": 0.13, "Pu 5f": 1.1, "Se 4p": 0.028}}, "ground_state": {"method": "r²SCAN+rVV10", "program": "our DFT code", "energy_above_hull_meV_per_atom": 53, "magnetic_order": "antiferromagnetic", "kind_of_order_is_decided_in_this_method": false}, "notes_on_the_results": {"notes": ["Part of Tl 6p lies far down, among the s bands, which pull its lower mark down to −13.6 eV, and can pull its centre too, which comes out at −5.34 eV, so neither is given as a value.", "Part of Pa 6d lies far down, among the s bands, which pull its lower mark down to −13.3 eV, and can pull its centre too, which comes out at −4.91 eV, so neither is given as a value.", "Part of Pu 6d lies far down, among the s bands, which pull its lower mark down to −13.8 eV, and can pull its centre too, which comes out at −5.27 eV, so neither is given as a value.", "Energies are from the Fermi level, and states are counted down to −12 eV, or −17 for Tl 6s, Tl 6p, Pa 6d, Pu 6d and Se 4p. A shell may have gaps between its marks, so its centre is a mean and needn't be a level. Weight in a distant band can pull a mark far out, and the centre too.", "Within 1.5 eV of the Fermi level the density of states, per eV and atom and averaged over about 0.1 eV, is highest (2.01) at +1.30 eV.", "The remaining notes are on the crystal's structure and ground state.", "The magnetic order is undecided, since the lowest states are too close to rank with confidence."]}, "run_times": {"this_property": ["Our DFT code, r²SCAN+rVV10 single point with density of states (16 atoms, 135 k-points, 720-point k-mesh for the density of states, spin-polarised): 9.9 min on 16 vCPUs (Intel Xeon)."]}}